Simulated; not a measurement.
{"formula": "Ca2Pt9Al16", "space_group": "Immm", "property": "optical response and colour of a metal", "method": {"name": "r²SCAN", "program": "dft", "known_error": "In our tests on 21 metals, its reflectance near 633 nm missed the measured one by 4 percentage points in the median, but by 19 to 28 in copper, TiN and AuAl₂, and in an earlier test by 38 in VN."}, "notes": ["The spectrum is that of independent particles, without local fields or spin–orbit coupling. The free electrons' damping isn't calculated, but taken as 0.1 eV. The transitions between bands are smeared by 0.1 eV, and their lifetimes, which would smooth peaks and dips, are left out.", "A reflectance is a flat surface's at normal incidence, and the colour is that of its mirror reflection in daylight. They and ε are means over polarisations. The film is free-standing and has that mean ε, and the sunlight is AM1.5G. The sphere is far smaller than the wavelength, and a value for a range is a mean over photon energy.", "The lowest plasmon is taken as the first energy at which ε₁ rises through zero with an ε₂ under 2, or under 5 if that zero is sharp. The strongest peak of energy loss can lie far higher. Over 8 eV ε₁ often grazes zero, so the plasmon can be many eV wide, and another zero could have counted. Its energy hasn't been tested against measurement."], "structure": {"cell": {"a": 4.145, "b": 11.884, "c": 18.316}, "sites": [["Ca", "4i", 0, 0, 0.2289], ["Pt", "2a", 0, 0, 0], ["Pt", "4h", 0, 0.251, 0.5], ["Pt", "4j", 0.5, 0, 0.377], ["Pt", "8l", 0, 0.3133, 0.3408], ["Al", "4g", 0, 0.3845, 0], ["Al", "4j", 0.5, 0, 0.0871], ["Al", "8l", 0, 0.1183, 0.3921], ["Al", "8l", 0, 0.1698, 0.0805], ["Al", "8l", 0, 0.308, 0.2052]], "relaxed_in": "r²SCAN", "starting_structure": "a guess, made by putting other elements into another crystal's structure, and relaxing or resizing it with learned potentials"}, "values": {"unscreened_plasma_energy_of_free_electrons_eV": 4.23, "least_unscreened_plasma_energy_over_polarisations_eV": 2.39, "polarisation_of_plasmon_and_onset": "along a", "lowest_plasmon_eV": 17.31, "interband_onset_eV": null, "reflectance_percent": {"450 nm": 43, "550 nm": 51, "633 nm": 62, "650 nm": 64}, "permittivity_at_633_nm": {"ε1": -7.4, "ε2": 13}, "interband_ε2": {"0.5 eV": 81, "0.75 eV": 47, "1 eV": 33, "1.25 eV": 26, "1.5 eV": 22, "2 eV": 12, "3 eV": 11, "5 eV": 7.3}, "plasmonic_quality_−ε1/ε2_at_633_nm": 0.56, "colour_CIELAB": {"L*": 77, "a*": 6, "b*": 10, "C*": 12}, "sunlight_absorbed_by_an_opaque_piece_percent": 39, "daylight_through_a_10_nm_film_percent": 38, "width_of_hyperbolic_range_eV": 0.0, "absorption_of_a_small_sphere_in_water_um2_per_um3": {"400 to 700 nm": 21, "700 to 1350 nm": 4.8}, "mean_interband_ε2_from_800_to_2500_nm": 38}, "ground_state": {"method": "r²SCAN", "program": "dft", "energy_above_hull_meV_per_atom": 6, "magnetic_order": "none"}, "notes_on_the_results": {"notes": ["The free electrons' plasma energy is 4.23 eV (5.9 along a, 3.7 along b and 2.4 along c). The plasmon is given for light polarised along a, where the crystal conducts best. That polarisation's ε₁ first rises through zero at 2.51 eV, but with an ε₂ of 6.7 that is too damped to count as a plasmon. The lowest zero that is sharp, or has little loss, is the plasmon at 17.31 eV.", "For light polarised along a, the ε₂ of the transitions between bands is already over 1 at 0.3 eV, the lowest energy that is looked at, so no onset is given. A clear window, in which it stays under 1 just above the plasmon, is looked for only where the plasmon lies under 5 eV.", "At 633 nm, by axis, ε is −10 + 8.3i along a, −9.8 + 17i along b and −2.4 + 15i along c. Depending on the polarisation, it reflects 70% along a, 65% along b and 52% along c, a contrast of 18 points.", "The absorption of a small sphere of it in water has no strong, clear peak between 0.5 and 5 eV, but rises to 71 μm² per μm³ by 5 eV. The sphere's plasmon needs ε₁ near −3.5 and a small ε₂.", "From 2.08 eV to 3.98 eV, ε₁ is negative for one polarisation and positive for another, and that is the widest of several such stretches. But to count as hyperbolic it has to be larger in size than ε₂ in both, and no such range is 0.05 eV wide. Within that stretch it comes nearest at 2.36 eV, where ε is −2.1 + 6.2i along a, −5.5 + 10i along b and 5.5 + 13i along c."]}, "run_times": {"this_property": ["r²SCAN single point with independent-particle optics (27 atoms, 144 k-points, 308 bands, k·p interpolation between the k-points): 94 s on 16 vCPUs (AMD EPYC)."]}}